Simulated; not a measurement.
{"formula": "MgW2O6", "space_group": "Pmn2_1", "property": "surface energy and band edges", "of": {"face": "(1 0 0)", "terminations": ["2 O, with 2 W at 0.47 Å beneath it as cut", "MgO2, with 2 O at 1.40 Å beneath it as cut"]}, "method": {"name": "r²SCAN+U (U = 3 eV on W) on a slab", "program": "dft", "known_error": "Magnets with a gap are untested, and on ten faces of other crystals ionisation energies were on average 0.8 eV too low in r²SCAN and 0.4 eV off in HSE06, and up to 1.7 and 1.1 too low. No slab in those tests had a U."}, "notes": ["Those differ slightly, which adds to the error of any difference between the runs, and can by itself fail a check.", "The slab was started in the crystal's magnetic order, and no other was tried at the face.", "The band edges are the crystal's own, and leave out the face's states in the gap, which either side may hold.", "The moments are sizes, for each element's outermost atoms, however deep those lie. Each is within a sphere whose radius is about 0.4 of its atom's shortest bond, so a change in that bond at the face changes the value by that alone.", "The slab's two sides differ, so its energy and stress are their means, and any pair of numbers is in the order of the terminations.", "The slab is bare and stoichiometric. A learned potential (PET-OMat) chose its cut and starting positions, from which r²SCAN+U relaxed it, with its middle held. A reconstruction may have been missed.", "The remaining notes are on the crystal's structure and ground state.", "The gap in r²SCAN+U may be too narrow, but a U on Mo or W can also open a gap in a crystal that is really a metal.", "The magnetic orders were compared without spin–orbit coupling, which is strong on W, and can change which is lowest.", "r²SCAN+U can choose the wrong magnetic order, or give one to a crystal that really has none.", "A U can give moments to a compound with one d electron that really has none, as it does the metal SrVO₃, and VO₂, whose ions really pair."], "caution": "Some of these results are doubtful; see the notes after them.", "values": {"mean_surface_energy_J_per_m2": 1.09, "ionisation_energy_eV": [4.92, 4.51], "electron_affinity_eV": [4.09, 3.68], "filled_surface_states_above_valence_top_eV": 0.61, "mean_tensile_surface_stress_averaged_over_directions_N_per_m": -0.5, "outer_atoms_move_out_from_slab_middle_A": [{"O": {"least": 0.1, "greatest": 0.21}}, {"Mg": -0.36, "O": {"least": -0.25, "greatest": -0.14}}], "moment_within_spheres_of_topmost_atoms_μB": [{"W": {"least": 0.43, "greatest": 0.85}}, {"W": 0.2}], "their_moment_within_spheres_in_the_crystal_μB": [{"W": 0.4}, {"W": 0.4}]}, "structure": {"cell": {"a": 7.517, "b": 5.439, "c": 5.093}, "sites": [["Mg", "2a", 0, 0.1779, 0], ["W", "4b", 0.2463, 0.7412, 0.0185], ["O", "2a", 0, 0.2707, 0.387], ["O", "2a", 0, 0.7946, 0.1304], ["O", "4b", 0.1824, 0.4463, 0.8584], ["O", "4b", 0.1914, 0.9839, 0.7499]], "relaxed_in": "r²SCAN+U (U = 3 eV on W)", "starting_structure": "a calculated one from the Alexandria database", "slab": {"atoms": 54, "thickness_A": 22.5, "surface_cell": {"a": 5.09, "b": 5.44, "gamma": 90.0}}}, "ground_state": {"method": "r²SCAN+U", "program": "dft", "energy_above_hull_meV_per_atom": 133, "magnetic_order": "antiferromagnetic"}, "notes_on_the_results": {"notes": ["A calculation of the band edges in HSE06 failed, since the slab lost much of its gap in one of its runs.", "The cut breaks 7.2 Mg–O (2.13 to 2.19 Å) and 7.2 W–O (1.96 to 2.02 Å) bonds per nm², besides 3.6 Mg–O (2.79 Å) contacts, for the two new faces together.", "In the slab's middle, the orbitals that have a U started from the crystal's own filling. Near its faces they went on from a thinner slab's, which had started from that too. The free atoms were slightly shaken. Some or all of the outer W ions ended in another filling than the crystal's. The outer ions' other fillings weren't searched, and one may lie lower.", "The values leave out spin–orbit coupling, which takes the crystal's gap from 0.83 to 0.72 eV, and can move both band edges.", "Another cut of this face, which the learned potential puts about as low or lower, wasn't calculated to the end or failed a check.", "The remaining notes are on the crystal's structure and ground state.", "Against the structure on which the magnetic orders were first compared, the lowest one's relaxation strains the crystal by up to 1.4% and shifts atoms by up to 0.07 Å."]}, "run_times": {"this_property": ["The learned potential PET-OMat, first guess at the structure, which DFT may not use (18 atoms): 12 s on 4 vCPUs (AMD EPYC).", "The learned potential PET-OMat, screening and relaxations of candidate slabs, 4 runs: from 3.6 min (at most 96 atoms, 1 face) to 8.5 min (at most 96 atoms, 13 faces) on 16 vCPUs (AMD EPYC), summing to 20 min.", "r²SCAN+U relaxation in a fixed cell, 11 runs (spin-polarised): from 64 s (18 atoms, 168 k-points, 7 steps) to 7.9 min (72 atoms, 15 k-points, cell with vacuum, 12 steps) on 16 vCPUs (AMD EPYC), summing to 43 min.", "r²SCAN+U single point, 16 runs (spin-polarised): from 23 s (18 atoms, 180 k-points) to 11 min (54 atoms, 110 k-points, cell with vacuum) on 16 vCPUs (AMD EPYC), summing to 33 min.", "r²SCAN+U single point with band energies, 3 runs (spin-polarised): from 14 s (18 atoms, 96 k-points, bands at 1 k-point) to 7.8 min (108 atoms, 18 k-points, bands at 22 k-points, cell with vacuum) on 16 vCPUs (AMD EPYC), summing to 11 min.", "r²SCAN+U single point with band energies (18 atoms, 32 k-points, bands at 1 k-point, spin-polarised): 19 s on 4 vCPUs (AMD EPYC).", "HSE06 single point with band energies (18 atoms, 32 k-points, bands at 3 k-points, spin-polarised): 74 s on 16 vCPUs (AMD EPYC).", "PBEsol+U single point, 2 runs (18 atoms, 18 k-points, spin-polarised): 10 to 11 s each on 4 vCPUs (AMD EPYC).", "PBEsol+U search for the lowest filling of the orbitals (18 atoms, 18 k-points, spin-polarised, light settings): 53 s on 4 vCPUs (AMD EPYC).", "HSE06 single point with band energies (18 atoms, 32 k-points, bands at 3 k-points, spin-polarised): 2.7 min on 16 vCPUs (AMD EPYC).", "HSE06 single point (72 atoms, 8 k-points, spin-polarised, cell with vacuum): 2.8 h on 32 vCPUs (AMD EPYC).", "HSE06 single point (36 atoms, 12 k-points, spin-polarised, cell with vacuum): 62 min on 16 vCPUs (AMD EPYC).", "Together these used 137 vCPU-hours.", "These runs were for 5 cuts of its faces together."]}}